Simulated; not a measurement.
{"formula": "MgFeAlO4", "space_group": "P4_122", "property": "band gap", "method": {"name": "HSE06, without phonons or spin–orbit coupling", "program": "dft", "known_error": "In our tests on 44 magnetic insulators of 3d metals, HSE06 missed the measured gap, mostly an edge of absorption, by 0.7 eV on average, and was usually too wide."}, "notes": ["Whether the gap is direct is judged in the zone of the magnetic cell, which is twice as large as the crystal's primitive cell and folds its bands.", "Excitations within a partly filled d shell can absorb light far below this gap.", "The remaining notes are on the crystal's structure and ground state.", "r²SCAN+U can choose the wrong magnetic order, or give one to a crystal that really has none."], "caution": "The crystal's structure or ground state is in some doubt; see the notes after the results.", "values": {"band_gap_eV": 3.39, "gap_type": "indirect", "least_direct_gap_eV": 3.45, "sizes_of_the_largest_moments_within_atomic_spheres_μB": {"Fe": 4.04, "O": 0.17}}, "structure": {"cell": {"a": 5.821, "c": 8.227}, "sites": [["Mg", "4a", 0, 0.2443, 0], ["Fe", "4b", 0.5, 0.2411, 0], ["Al", "4c", 0.2516, 0.2516, 0.375], ["O", "8d", 0.0018, 0.2546, 0.7489], ["O", "8d", 0.2541, 0.4955, 0.9965]], "relaxed_in": "r²SCAN+U (U = 2.5 eV on Fe)", "starting_structure": "a calculated one from the Open Quantum Materials Database"}, "ground_state": {"method": "r²SCAN+U", "program": "dft", "energy_above_hull_meV_per_atom": 48, "band_gap_eV": 2.39, "magnetic_order": "antiferromagnetic"}, "notes_on_the_results": {"notes": ["The remaining notes are on the crystal's structure and ground state.", "Another structure of this formula, one from the Materials Project in space group Imma, lies 17 meV per atom below the crystal."]}, "run_times": {"this_property": ["HSE06 single point with band energies (56 atoms, 3×3×3 k-mesh, bands at 7 k-points, spin-polarised): 3.5 min on 32 vCPUs (Intel Xeon)."]}}